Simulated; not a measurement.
{"formula": "Al2SiO5", "space_group": "P-1", "property": "Seebeck coefficient against doping and temperature", "of": {"carriers": "electrons"}, "method": {"name": "Boltzmann equation at a constant relaxation time, on HSE06's bands with spin–orbit coupling, as our own script fitted them to its levels and r²SCAN's", "program": "The DFT code and BoltzTraP2 26.3.1", "known_error": "In our only tests with gaps over 1 eV in r²SCAN, on three oxides and TiCoSb, whose gaps reach 2.2 eV, it fell short of all 14 measured coefficients, typically by a third."}, "notes": ["BoltzTraP2 interpolated the bands from 304 k-points that symmetry leaves distinct, and misses further points near the edges by about 1 meV.", "Each mass is that of one parabolic band with as many electrons and the same conductivity or Seebeck coefficient.", "The values without an axis are for grains of all orientations side by side. In so low a symmetry the axes are the conductivity's principal ones, which are found anew at each doping and temperature.", "While one sign of carrier conducts, the coefficient depends on how the relaxation time changes with energy, and not on its length. The second set of values has scattering in proportion to the density of states, which in doped crystals missed measurements by more, nearly always falling short, and sometimes had the wrong sign.", "The highest power factor is sought among the dopings of 10¹⁷ to 10²¹ per cm³ that give the coefficient the carriers' own sign, and leave the Fermi level within 0.5 eV of the gap.", "Doping only moves the Fermi level in the static crystal's bands, which is crude at 10²¹ per cm³. Phonon drag and polarons are left out, and whether the crystal can be so doped or so heated isn't calculated.", "The remaining notes are on the crystal's structure and ground state.", "The gap in r²SCAN is typically 20 to 30% too narrow, by our tests."], "caution": "Some of these results are doubtful; see the notes after them.", "structure": {"cell": {"a": 5.572, "b": 7.126, "c": 7.851, "alpha": 74, "beta": 89.97, "gamma": 78.88}, "sites": [["Al", "2i", 0.042, 0.3246, 0.296], ["Al", "2i", 0.1405, 0.9004, 0.3864], ["Al", "2i", 0.3357, 0.1115, 0.083], ["Al", "2i", 0.4504, 0.7028, 0.6988], ["Si", "2i", 0.2065, 0.7037, 0.065], ["Si", "2i", 0.3106, 0.2912, 0.6684], ["O", "2i", 0.0344, 0.2911, 0.0533], ["O", "2i", 0.0711, 0.2823, 0.5547], ["O", "2i", 0.1392, 0.8785, 0.6307], ["O", "2i", 0.1669, 0.8914, 0.1524], ["O", "2i", 0.2558, 0.4983, 0.2309], ["O", "2i", 0.2555, 0.501, 0.7249], ["O", "2i", 0.3192, 0.1224, 0.3151], ["O", "2i", 0.3711, 0.1094, 0.8532], ["O", "2i", 0.4353, 0.7167, 0.9354], ["O", "2i", 0.4549, 0.7249, 0.4546]], "relaxed_in": "r²SCAN", "starting_structure": "a measured one from the Crystallography Open Database"}, "values": {"net_doping_per_cm3": [1e+18, 1e+19, 1e+20, 1e+21], "seebeck_coefficient_microvolt_per_K": {"300 K": [-379, -191, -57, null], "600 K": [-469, -274, -106, null], "900 K": [-522, -326, -146, null]}, "seebeck_coefficient_with_scattering_by_density_of_states_microvolt_per_K": {"300 K": [-330, -150, -36, null], "600 K": [-421, -229, -73, null], "900 K": [-473, -278, -105, null]}, "seebeck_coefficient_by_axis_microvolt_per_K": {"best conducting": {"300 K": [-379, -191, -57, null], "600 K": [-469, -274, -107, null], "900 K": [-522, -326, -146, null]}, "second": {"300 K": [-379, -191, -57, null], "600 K": [-469, -274, -106, null], "900 K": [-522, -326, -146, null]}, "third": {"300 K": [-379, -191, -57, null], "600 K": [-469, -274, -106, null], "900 K": [-522, -326, -146, null]}}, "conductivity_over_relaxation_time_1e18_per_ohm_m_s": {"300 K": [0.068, 0.67, 6.5, null], "600 K": [0.066, 0.66, 6.4, null], "900 K": [0.065, 0.65, 6.3, null]}, "conductivity_over_relaxation_time_by_axis_1e18_per_ohm_m_s": {"best conducting": {"300 K": [0.069, 0.69, 6.6, null], "600 K": [0.068, 0.67, 6.5, null], "900 K": [0.066, 0.66, 6.4, null]}, "second": {"300 K": [0.068, 0.67, 6.5, null], "600 K": [0.066, 0.66, 6.4, null], "900 K": [0.065, 0.65, 6.3, null]}, "third": {"300 K": [0.066, 0.66, 6.3, null], "600 K": [0.065, 0.65, 6.2, null], "900 K": [0.063, 0.63, 6.1, null]}}, "fermi_level_above_the_conduction_band_bottom_eV": {"300 K": [-0.05, 0.02, 0.18, null], "600 K": [-0.15, -0.02, 0.17, null], "900 K": [-0.28, -0.09, 0.15, null]}, "conductivity_mass_in_electron_masses": {"300 K": [0.42, 0.42, 0.44, null], "600 K": [0.43, 0.43, 0.44, null], "900 K": [0.44, 0.44, 0.45, null]}, "seebeck_mass_in_electron_masses": {"300 K": [0.41, 0.41, 0.42, null], "600 K": [0.41, 0.41, 0.42, null], "900 K": [0.42, 0.42, 0.42, null]}, "highest_power_factor_over_relaxation_time_1e10_W_per_m_K2_s": {"300 K": 2.7, "600 K": 7.4, "900 K": 13}, "doping_at_that_power_factor_per_cm3": {"300 K": 2e+19, "600 K": 7e+19, "900 K": 1e+20}, "seebeck_coefficient_at_that_power_factor_microvolt_per_K": {"300 K": -131, "600 K": -132, "900 K": -136}, "gap_of_these_bands_eV": 7.7}, "ground_state": {"method": "r²SCAN", "program": "dft", "energy_above_hull_meV_per_atom": 0, "magnetic_order": "none"}, "notes_on_the_results": {"notes": ["The bands are r²SCAN's, corrected by a fit to HSE06's own levels at 37 k-points. Near the edges the fit misses a point that is left out of it by about 3 meV, on average.", "The bands have a gap of 7.70 eV, against a gap of 6.63 eV in r²SCAN with spin–orbit coupling.", "Within 0.3 eV of their bottom, the conduction bands have minima at Γ (one valley).", "A null Seebeck coefficient at one doping is where the Fermi level would lie over 0.5 eV beyond the gap, which wasn't calculated."]}, "run_times": {"this_property": ["r²SCAN+SOC single point with band energies, 6 runs (32 atoms, 36 k-points): from 80 s (bands at 7 k-points) to 2.7 min (bands at 69 k-points) on 16 vCPUs (AMD EPYC), summing to 13 min.", "Gaussian-process model of a hybrid's correction to the bands, 3 runs: 2 to 3 s each on 4 vCPUs (AMD EPYC), summing to 8 s.", "HSE06+SOC single point with band energies, 2 runs (32 atoms, 12 k-points, light settings): 16 min (bands at 12 k-points) and 30 min (bands at 18 k-points) on 16 vCPUs.", "BoltzTraP2, band interpolation and Boltzmann transport (32 atoms, 15 bands, 304 irreducible k-points): 10 s on 4 vCPUs (AMD EPYC).", "BoltzTraP2, band interpolation and search for valleys (32 atoms, 15 bands, 304 irreducible k-points): 5 s on 4 vCPUs (AMD EPYC).", "Together these used 16 vCPU-hours."]}}